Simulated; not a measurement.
{"formula": "Pr2Ru3Ge5", "space_group": "Ibam", "property": "plasma frequency and Fermi velocity", "method": {"name": "r²SCAN", "program": "Our DFT code and BoltzTraP2 26.3.1", "known_error": "In our tests on 28 metals, its plasma frequencies missed the measured ones by 13% in the median and were mostly too high, most of all in the magnets Fe and FeSn, at 1.7 and 2.6 times the measured."}, "notes": ["BoltzTraP2 interpolated the bands from 6141 irreducible k-points. The sums over the Fermi surface are at 300 K, without spin–orbit coupling. The plasma frequency is Drude's, unscreened. All electrons are taken to have one mean free path λ, which isn't calculated. Correlations that make electrons heavier are left out.", "The remaining notes are on the crystal's structure and ground state.", "Pr is calculated as trivalent, with its 4f electrons held in the core, so their moment and levels are left out. Its PAW file is pslibrary's, regenerated with an added f projector that was set by agreement with VASP."], "caution": "Some of these results are doubtful; see the notes after them.", "values": {"plasma_frequency_eV": 1.41, "rms_fermi_velocity_1e5_m_per_s": 3.26, "resistivity_times_mean_free_path_1e-16_ohm_m2": 87.7, "lowest_plasma_frequency_eV": 0.94, "highest_plasma_frequency_eV": 1.83, "resistivity_times_mean_free_path_along_best_axis_1e-16_ohm_m2": 59.1, "resistivity_times_mean_free_path_along_worst_axis_1e-16_ohm_m2": 156}, "structure": {"cell": {"a": 9.985, "b": 12.491, "c": 5.887}, "sites": [["Pr", "8j", 0.2315, 0.364, 0], ["Ru", "4a", 0, 0, 0.25], ["Ru", "8j", 0.094, 0.6452, 0], ["Ge", "4b", 0.5, 0, 0.25], ["Ge", "8g", 0, 0.2111, 0.25], ["Ge", "8j", 0.1689, 0.092, 0]], "relaxed_in": "r²SCAN", "starting_structure": "a calculated one from the Materials Project"}, "ground_state": {"method": "r²SCAN", "program": "our DFT code", "energy_above_hull_meV_per_atom": 0, "magnetic_order_without_4f_moments": "none"}, "notes_on_the_results": {"notes": ["The plasma frequency is 1.83 eV along c, 1.32 along a and 0.94 along b, with a root mean square of 1.41. On their own k-mesh, these sums have 0.13 states per eV and atom at the Fermi level.", "The resistivity times λ is 59.1 × 10⁻¹⁶ Ω m² along c, 92.0 along a and 156 along b, with a harmonic mean of 87.7.", "In this method it has few carriers, whose number rests on a slight overlap of the bands, so these figures are only rough."]}, "run_times": {"this_property": ["Our DFT code, r²SCAN single point with band energies, 18 runs (20 atoms, 144 k-points): from 19 s (bands at 51 k-points) to 2.3 min (bands at 698 k-points) on 16 vCPUs (AMD EPYC), summing to 25 min.", "BoltzTraP2, band interpolation and Boltzmann transport, 5 runs (20 atoms): from 2 s (7 bands, 51 irreducible k-points) to 16 s (7 bands, 1,976 irreducible k-points) on 4 vCPUs (AMD EPYC), summing to 27 s.", "BoltzTraP2, band interpolation and Boltzmann transport (20 atoms, 7 bands, 6,141 irreducible k-points): 3.0 min on 32 vCPUs (AMD EPYC).", "Together these used 8.2 vCPU-hours."]}}